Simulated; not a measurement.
{"formula": "InAsSe3", "space_group": "C2/m", "property": "point defect", "of": {"defect": "interstitial As"}, "method": {"name": "r²SCAN+rVV10 supercell at one k-point, searched from several starting structures in PBEsol, corrected for its size, and set against HSE06's band edges", "program": "VASP 6.6.1, with our DFT code for the band edges and the permittivity, and pydefect 0.10.1 for the correction"}, "notes": ["Charges from +3 to +1 were calculated, in a supercell of 50 atoms whose images lie 10.6 Å apart. There, at one mean-value k-point, away from Γ, VASP relaxed twelve defect structures with PBEsol, and then, with r²SCAN+rVV10, the best at each charge that the defect held. A relaxation stops, often at its first step in the second functional, once it is predicted to gain under 4 meV more in the first or 8 meV in the second, and that gain is counted. One that runs out of steps may have up to 50 meV left. The size correction (after Kumagai and Oba) uses a static permittivity of 5.8 to 12.4 by axis, from our DFT code's perturbation theory with r²SCAN. That functional gives this crystal a direct gap of only 0.45 eV, so the permittivity is a rough one, from a coarse k-mesh that avoids the points of high symmetry.", "Only its likeliest places were calculated, so a lower one may have been missed. Only the nearest neighbours are listed, so longer bonds may be left out."], "caution": "Some of these results are doubtful; see the notes after them.", "structure": {"cell": {"a": 16.908, "b": 3.679, "c": 10.614, "beta": 117.26}, "sites": [["In", "4i", 0.1568, 0, 0.3894], ["As", "4i", 0.441, 0, 0.2337], ["Se", "4i", 0.1451, 0, 0.9233], ["Se", "4i", 0.3182, 0, 0.4097], ["Se", "4i", 0.4313, 0, 0.8148]], "relaxed_in": "r²SCAN+rVV10", "starting_structure": "a calculated one from the Alexandria database"}, "values": {"host_band_gap_eV": 0.88, "stable_charges": [1, 0], "further_charges_may_be_stable": true, "transition_levels": [{"charges": "+1/0", "above_valence_band_eV": 0.83, "below_conduction_band_eV": 0.05, "kind": "shallow donor"}], "formation_energy_with_fermi_level_at_valence_band_top_eV": {"+2": 0.56, "+1": -0.31, "0": 0.52}, "formation_energy_with_fermi_level_in_mid_gap_eV": 0.13, "growth_for_these_energies": {"favours_the_defect": "most", "chemical_potentials_from_elements_at_0_K_eV": {"As": 0.0}, "in_equilibrium_with": ["the phases into which the crystal would decompose, in its place", "elemental As"]}, "opposite_growth": {"chemical_potentials_from_elements_at_0_K_eV": {"As": -0.34}, "in_equilibrium_with": ["the phases into which the crystal would decompose, in its place", "elemental Se", "solid As₂Se₃ from the Materials Project"], "adds_to_formation_energy_eV": 0.34}}, "ground_state": {"method": "r²SCAN+rVV10", "program": "our DFT code", "energy_above_hull_meV_per_atom": 102, "magnetic_order": "none"}, "notes_on_the_results": {"notes": ["Aligned by the mean electrostatic potential, HSE06's valence-band top lies 0.20 eV below r²SCAN+rVV10's, and its conduction-band bottom 0.29 eV above r²SCAN+rVV10's, whose gap is 0.39 eV with the supercell's settings. Unless it is said below, a deep level stays put while those edges move, so its depth changes by that edge's shift.", "The level (+1/0) is shallow: no supercell had that charge, and a hydrogen-like model with a calculated band mass of 0.29 free-electron masses binds it by roughly 0.046 eV.", "At a charge of +1, it has 2 Se at 2.43 Å and 1 In at 2.64 Å, and one In atom has moved 0.7 Å away from it.", "These energies put the crystal 102 meV per atom above its competing phases of other formulas, so it is taken as level with them, which narrows the chemical potentials' range or fixes them.", "No run was made at a charge of 0, so a deeper state there isn't ruled out. No run was made at a negative charge, since the search stops where PBEsol shows no level of the defect's own for more electrons, so such a state isn't ruled out.", "With the Fermi level at the valence-band top, the formation energy is 0.77 eV at a charge of +3. By these runs that charge is never stable, and in a larger cell the defect may not keep it.", "With the Fermi level less than 0.31 eV above the valence-band top its energy is below zero, so it would form until it had pushed the Fermi level back. No growth is in equilibrium with so unstable a crystal. Its own atoms' chemical potentials are on average 0.10 eV higher than those that are used, and one element's may be many times that, which would shift the formation energies, but not the levels.", "The remaining notes are on the crystal's structure and ground state.", "In r²SCAN+rVV10, a gap as narrow as this crystal's is often half the real one, or less."], "on_the_method": {"known_error": "This sort of defect wasn't checked systematically, but donors' levels deeper than 0.1 eV were 0.4 eV from measured ones on average, and anion vacancies' 0.6 eV; formation energies were 0.5 eV off for Schottky and Frenkel pairs, nearly all in halides, and a like calculation of neutral oxygen vacancies was 0.8 eV off."}}, "run_times": {"this_property": ["Our DFT code, r²SCAN single point, 2 runs (10 atoms): 11 s (36 k-points) and 21 s (144 k-points) on 4 vCPUs (AMD EPYC).", "Our DFT code, r²SCAN single point with band energies, 2 runs (10 atoms, 81 k-points): 9 s (bands at 52 k-points) and 15 s (bands at 132 k-points) on 16 vCPUs (AMD EPYC).", "Our DFT code, r²SCAN single point with band energies, 3 runs (10 atoms, 81 k-points, bands at 10 k-points): 13 to 17 s each on 4 vCPUs (AMD EPYC), summing to 44 s.", "Our DFT code, HSE06 single point with band energies (10 atoms, 81 k-points, bands at 8 k-points): 4.2 min on 16 vCPUs (AMD EPYC).", "Our DFT code, r²SCAN single point with band energies (10 atoms, 81 k-points, bands at 4 k-points): 19 s on 4 vCPUs (Intel Xeon).", "Our DFT code, r²SCAN DFPT permittivity and Born charges with their ground state (10 atoms, 36 k-points): 2.7 min on 16 vCPUs (AMD EPYC).", "Our DFT code, r²SCAN DFPT Γ-point phonons with their ground state (10 atoms, 36 k-points): 16 min on 16 vCPUs (Intel Xeon).", "pydefect, finite-size charge corrections, 15 runs: 2 to 4 s each on 4 vCPUs (AMD EPYC), summing to 45 s.", "Its runs, timed or not, include those on the perfect crystal, and any on an element, but not those behind its hull of competing phases."]}}